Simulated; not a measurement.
{"formula": "PdGeSeS2", "space_group": "C2/m", "property": "point defect", "of": {"defect": "interstitial H"}, "method": {"name": "HSE06 supercell at one k-point, with the atoms held where r²SCAN+rVV10 left them after a search in PBEsol, and corrected for its size", "program": "VASP 6.6.1, with our DFT code for the band gap and the permittivities, and pydefect 0.10.1 for the correction"}, "notes": ["Charges from +1 to −1 were calculated, in a supercell of 50 atoms whose images lie 10.1 Å apart. There, at one mean-value k-point, away from Γ, VASP relaxed 14 defect structures with PBEsol, and then, with r²SCAN+rVV10, the best at each charge that the defect held. A relaxation stops, often at its first step in the second functional, once it is predicted to gain under 4 meV more in the first or 8 meV in the second, and that gain is counted. One that runs out of steps may have up to 50 meV left. The size correction (after Kumagai and Oba) uses a static permittivity of 6.4 to 11.7 by axis.", "Only its likeliest places were calculated, so a lower one may have been missed. Only the nearest neighbours are listed, so longer bonds may be left out.", "The remaining notes are on the crystal's structure and ground state.", "The gap in r²SCAN+rVV10 is typically 20 to 30% too narrow, by our tests."], "caution": "Some of these results are doubtful; see the notes after them.", "structure": {"cell": {"a": 14.324, "b": 3.502, "c": 9.364, "beta": 107.33}, "sites": [["Pd", "4i", 0.1174, 0, 0.4823], ["Ge", "4i", 0.4152, 0, 0.1904], ["Se", "4i", 0.4118, 0, 0.7071], ["S", "4i", 0.1294, 0, 0.9646], ["S", "4i", 0.3251, 0, 0.3476]], "relaxed_in": "r²SCAN+rVV10", "starting_structure": "a calculated one from the Open Quantum Materials Database"}, "values": {"host_band_gap_eV": 2.04, "stable_charges": null, "transition_levels": [{"charges": "+1/-1", "above_valence_band_eV": null, "below_conduction_band_eV": null}]}, "ground_state": {"method": "r²SCAN+rVV10", "program": "our DFT code", "energy_above_hull_meV_per_atom": 2, "magnetic_order": "none"}, "notes_on_the_results": {"notes": ["VASP then ran HSE06 on two of the defect's structures and on the perfect cell, with the atoms held. Those are the states that were stable in r²SCAN or might become so, and the hybrid hasn't tested any other charge. The valence-band top is the perfect cell's highest level, moved by r²SCAN's step from its k-point to the true top, and the gap of 2.0 eV is HSE06's by our DFT code.", "As the Fermi level rises through the gap, the defect's charge seems to go from +1 to −1. (+1/−1) isn't settled: at a charge of 0, the search for a trapped electron found only one that has at most a quarter of its orbital on any one atom, and whose depth this method can't give. Whatever that state's energy, the charges +1 and −1 cross 1.77 eV above the valence-band top and 0.27 eV below the conduction-band bottom, so the donor level is at least that deep. The charge of −1 may not be stable at all, since the state at a charge of 0 may lie lower.", "Counting from the valence-band top, the study from r²SCAN+rVV10's energies, in the same gap, has (+1/−1) unsettled at 1.69 eV.", "At a charge of +1, it has 1 S at 1.40 Å. At a charge of −1, it has 1 S at 1.37 Å."], "on_the_method": {"known_error": "This sort of defect wasn't checked systematically, but donors' levels deeper than 0.1 eV were 0.3 eV from measured ones on average, and anion vacancies' 0.5 eV."}}, "run_times": {"this_property": ["Our DFT code, r²SCAN single point, 2 runs (10 atoms): 11 s (60 k-points) and 23 s (225 k-points) on 4 vCPUs (AMD EPYC).", "Our DFT code, r²SCAN single point with band energies (10 atoms, 60 k-points, bands at 104 k-points): 9 s on 16 vCPUs (AMD EPYC).", "Our DFT code, r²SCAN single point with band energies, 2 runs (10 atoms, 60 k-points): 13 s (bands at 26 k-points) and 16 s (bands at 32 k-points) on 4 vCPUs (AMD EPYC).", "Our DFT code, HSE06 single point with band energies (10 atoms, 60 k-points, bands at 5 k-points): 2.2 min on 16 vCPUs (Intel Xeon).", "Our DFT code, r²SCAN single point with band energies (10 atoms, 96 k-points, bands at 4 k-points): 10 s on 4 vCPUs (Intel Xeon).", "Our DFT code, r²SCAN DFPT Γ-point phonons, permittivity and Born charges with their ground state (10 atoms, 60 k-points, further k-points of its own for the field's response): 56 s on 16 vCPUs (Intel Xeon).", "pydefect, finite-size charge corrections, 19 runs: 2 to 3 s each on 4 vCPUs, summing to 43 s.", "Its runs, timed or not, include those on the perfect crystal, and the semilocal search for the defect's structures."]}}